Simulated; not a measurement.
{"property": "core-level binding energies and their shifts (XPS)", "surface": "fluorinated wurtzite ZnO(10-10), with 11.9 F per nm²", "species": "SiMe3(NMe2) ((dimethylamino)trimethylsilane), adsorbed whole. Its N is bonded to 1 Zn of the surface. Within the slab 1 Zn–O bond opened.", "structure_from": "r²SCAN+rVV10 in our DFT code relaxed it, after a search with a learned potential. It's the lowest structure found in which the adsorbate stays whole, and its reactions, which may lead lower, weren't searched for. In that functional it lies at -1.62 eV from the clean slab and the free adsorbate.", "series": ["Core levels after adsorption of trimethylsilyl compounds, Me3SiX, on fluorinated wurtzite ZnO(10-10), with 11.9 F per nm², changing the group X", "Core levels after adsorption of SiMe3(NMe2) on fluorinated crystalline oxides, changing the oxide", "Core levels after adsorption of SiMe3(NMe2) on wurtzite ZnO(10-10), changing how the surface is ended"], "slab": "The slab was cut from the bulk crystal, with 4 bilayers, of which the lowest 2 are held. Some of the top layer's O were each exchanged for two F, at places that were sought with the learned potential PET-MAD and ranked in r²SCAN+rVV10. That layer is an oxyfluoride, with about a quarter of the F below the surface. Its back has the same ending, which is held too. Here its cell has 32 F, 64 Zn, 48 O, Si, 5 C, 15 H and N in all, on 1.34 nm², which makes 0.75 of the added species per nm². The clean face is metastable, as a rearranged form of a slab of 144 atoms lies about 1.6 eV lower in r²SCAN+rVV10.", "definition": "A binding energy is the energy that takes one electron out of that atom's core shell, with the other electrons relaxed and the nuclei held, as in the main line of an X-ray photoelectron spectrum (XPS). It counts from the clean face's vacuum level, with the substrate's own lines held where they are on the clean face, as spectra are aligned in practice. A measured spectrum counts from the sample's Fermi level, and so lies several eV lower, so it's the distances between the lines here, the substrate's included, that compare with one. A shift is this line less the other, so that a positive one is a higher binding energy. Its initial-state part is the change in the depth of the shell's Kohn–Sham level without a hole, and its final-state part is the rest, which is negative where the hole is better screened. Satellites, multiplets and vibrations are left out.", "method": "Plane-wave PAW DFT in VASP 6.6.1, in r²SCAN, HSE06 and PBEsol, all on that one structure, with a cutoff of 450 eV, real-space projectors, Gaussian smearing of 0.05 eV, the Γ point, and the Coulomb kernel cut off across the vacuum. The PAW files are F, Zn, O, Si_GW, C, H and N_GW. Each energy is the difference of two self-consistent total energies, with and without the hole (ΔSCF). The hole is spherical and has no spin, and the rest of the core is frozen. The runs have no spin. The electron leaves the slab. Our own classical correction turns the thin slab, with a hole in every cell, into a thick solid with one hole. It treats the hole as a charge in a layered dielectric (after Komsa and Pasquarello, Phys. Rev. Lett. 110, 095505, 2013), whose permittivity is the slab's own answer to a field in r²SCAN. With a hole the bands' fillings are held, with few or no empty bands, so VASP's warnings of too few bands and of their order are expected. The energy is minimised until a step gains under 3 meV, or for at most 16 steps (twice, if those still gain over 30), in PBEsol from the ground state's orbitals, and then in each other functional from the last one's. That aims at the state which grows out of the ground state, though where the hole pulls an empty level down, electrons can drift into it. Charges are Bader's, from critic2, and count the hole's own. They're only a rough guide to a shift, since a hole makes its atom's basin swell, and the border between two atoms of one element moves easily. So a species' gain of Bader electrons overstates what the hole draws from the slab, most of all where its atom is bonded to the surface. A bond here is a distance within about 0.4 Å of the sum of two covalent radii.", "scale": "The calculation gives only differences, so each functional is made to match one measured line of each element, which no shift depends on: Si 2p3/2 at 107.1 eV in SiH4 gas (our estimate from the 107.3 eV that Ozaki et al., 2016 give for Si 2p, which we take for the doublet's centre); N 1s at 405.52 eV in NH3 gas (as given by Jana and Herbert, 2023); C 1s at 290.84 eV in CH4 gas (as given by Wang and Chong, 2025); Zn 2p3/2 at 1021.8 eV from the Fermi level in zinc (as given by the X-Ray Data Booklet), with HSE06 made to match r²SCAN on ZnMe2 gas instead; O 1s at 539.9 eV in H2O gas (as given by Ozaki et al., 2016). ", "known_errors": "Our lab check was on OH, water and small molecules on oxides, half of them on TiO₂. r²SCAN missed 14 measured shifts between two lines of one element in one sample by 0.30 eV on average, or 11% of their mean size (HSE06 by 0.31 eV and PBEsol by 0.29 eV), and by 1.1 at most, and had the right sign in 14 of the 14 of 0.2 eV or more. It missed 4 distances between lines of unlike elements by 0.34 eV on average, or 0.16% (HSE06 by 0.26 eV and PBEsol by 0.53 eV), and by 0.5 at most. That met our own marks. It had no case like this one, with such a species on this sort of substrate, so these values' errors may be larger. The scale of Zn is set in a metallic crystal, and carries over to other materials less well. On such scales r²SCAN's binding energies of gases were off from measurements by -0.1 to +0.1 eV for Sn, -1.2 to -0.3 eV for Ti, -1.1 to -0.3 eV for Cr, +0.3 to +0.4 eV for Fe and +0.2 to +0.9 eV for Co (at most 0.3%), and no other element was tested. A distance between such a line and another element's has that error too, and shifts between like compounds should be surer. On the molecules by which we chose the PAW files, r²SCAN's shifts differed on average from those of all-electron PySCF, whose whole core relaxes, by 0.18 eV for Si (7%; 6 molecules; 0.11 eV in the final-state part alone), 0.04 eV for N (1%; 8 molecules; 0.02 eV in the final-state part alone), 0.05 eV for C (1%; 10 molecules; 0.03 eV in the final-state part alone), 0.14 eV for Zn (6%; 3 molecules; 0.29 eV in the final-state part alone) and 0.03 eV for O (2%; 8 molecules; 0.05 eV in the final-state part alone). In tests on a few insulators and semiconductors, a line moved by 0.03 eV on average and 0.16 at most with the holes twice as far apart, at the same coverage (21 holes, in PBEsol); by 0.03 eV on average and 0.10 at most with a thicker slab (9 holes, in PBEsol); by 0.01 eV on average and 0.08 at most with a finer k-mesh (15 holes, in PBEsol); by 0.03 eV on average and 0.13 at most with a cutoff of 600 eV and exact projectors (9 holes, in r²SCAN). Between our thin slabs of one compound, the distance of the substrate's own lines from each other varies by up to about 0.4 eV (0.7 in SrTiO₃). No shift of a surface species from a free molecule was checked against measurements, and such a one also has the error of the face's vacuum level. The lines are for this coverage, and include the field of the species in the other cells. In three PBEsol tests outside metals, a quarter of the coverage moved a line by 0.14 to 0.37 eV, or 14 to 27% of the species' change to the vacuum level. A line also depends on its structure: bonds 0.02 Å shorter moved one molecule's Hf 4f by 0.22 eV.", "substrate": {"about": "Its own lines are of a hole on one atom near the clean slab's middle, which is only 6 Å under its outermost atoms, moved by their initial-state shifts to the mean of that element's atoms there.", "binding_energy_eV": {"Zn 2p3/2": {"r²SCAN": 1027.9, "HSE06": 1028.14, "PBEsol": 1027.7}, "O 1s": {"r²SCAN": 537.17, "HSE06": 537.24, "PBEsol": 537.19}}, "standard_deviation_of_those_atoms'_levels_in_r²SCAN_eV": {"Zn": 0.08, "O": 0.09}, "electronic_permittivity_in_the_slab's_middle_in_r²SCAN": 4.3, "change_of_the_vacuum_level_from_the_clean_face's_in_r²SCAN_eV": -1.67}, "lines": [{"line": "Si 2p3/2", "atom": "Si1", "which_is": "Si in SiMe3(NMe2), bonded to N and 3 C", "atoms_like_it_with_itself": 1, "bond_lengths_ang": {"N": [1.83], "C": [1.86, 1.86, 1.87]}, "height_over_the_clean_face's_outermost_heavy_atom_ang": 2.4, "binding_energy_eV": {"r²SCAN": 107.31, "HSE06": 107.44, "PBEsol": 107.17}, "shifts": [{"from": "free SiMe3(NMe2)'s Si bonded to N and 3 C", "eV": {"r²SCAN": 1.45, "HSE06": 1.57, "PBEsol": 1.31}, "initial-state_part_in_r²SCAN_eV": 2.31, "final-state_part_in_r²SCAN_eV": -0.86}], "in_r²SCAN": {"bader_charge_without_and_with_the_hole_e": [2.84, 2.0], "species'_gain_of_bader_electrons_with_the_hole": 0.1, "correction_for_the_hole's_images_already_included_eV": 3.18}}, {"line": "N 1s", "atom": "N2", "which_is": "N in SiMe3(NMe2), bonded to 2 C and Si, and to Zn of the surface", "atoms_like_it_with_itself": 1, "bond_lengths_ang": {"C": [1.49, 1.49], "Si": [1.83], "surface Zn": [2.02]}, "height_over_the_clean_face's_outermost_heavy_atom_ang": 1.9, "binding_energy_eV": {"r²SCAN": 406.07, "HSE06": 406.24, "PBEsol": 406.12}, "shifts": [{"from": "free SiMe3(NMe2)'s N bonded to 2 C and Si", "eV": {"r²SCAN": 2.34, "HSE06": 2.48, "PBEsol": 2.23}, "initial-state_part_in_r²SCAN_eV": 3.57, "final-state_part_in_r²SCAN_eV": -1.23}], "in_r²SCAN": {"bader_charge_without_and_with_the_hole_e": [-1.44, -1.3], "species'_gain_of_bader_electrons_with_the_hole": 0.19, "correction_for_the_hole's_images_already_included_eV": 3.12}}, {"line": "C 1s", "atom": "C3", "which_is": "C in SiMe3(NMe2), bonded to 3 H and Si", "atoms_like_it_with_itself": 3, "bond_lengths_ang": {"H": [1.09, 1.09, 1.09], "Si": [1.86]}, "height_over_the_clean_face's_outermost_heavy_atom_ang": 2.4, "binding_energy_eV": {"r²SCAN": 290.69, "HSE06": 290.82, "PBEsol": 290.61}, "shifts": [{"from": "free SiMe3(NMe2)'s C bonded to 3 H and Si", "eV": {"r²SCAN": 1.01, "HSE06": 1.12, "PBEsol": 0.87}, "initial-state_part_in_r²SCAN_eV": 1.82, "final-state_part_in_r²SCAN_eV": -0.81}], "in_r²SCAN": {"bader_charge_without_and_with_the_hole_e": [-0.73, -1.42], "species'_gain_of_bader_electrons_with_the_hole": 0.06, "range_of_the_like_atoms'_initial-state_shifts_from_this_one_eV": [-0.1, 0.23], "correction_for_the_hole's_images_already_included_eV": 3.18}}, {"line": "C 1s", "atom": "C4", "which_is": "C in SiMe3(NMe2), bonded to 3 H and N", "atoms_like_it_with_itself": 2, "bond_lengths_ang": {"H": [1.09, 1.09, 1.09], "N": [1.49]}, "height_over_the_clean_face's_outermost_heavy_atom_ang": 2.0, "binding_energy_eV": {"r²SCAN": 292.23, "HSE06": 292.37, "PBEsol": 292.07}, "shifts": [{"from": "free SiMe3(NMe2)'s C bonded to 3 H and N", "eV": {"r²SCAN": 1.07, "HSE06": 1.19, "PBEsol": 0.92}, "initial-state_part_in_r²SCAN_eV": 2.09, "final-state_part_in_r²SCAN_eV": -1.02}], "in_r²SCAN": {"bader_charge_without_and_with_the_hole_e": [0.23, -0.82], "species'_gain_of_bader_electrons_with_the_hole": 0.11, "range_of_the_like_atoms'_initial-state_shifts_from_this_one_eV": [0.0, 0.19], "correction_for_the_hole's_images_already_included_eV": 3.12}}, {"line": "Zn 2p3/2", "atom": "Zn5", "which_is": "surface Zn bonded to O and 2 F, and to N of the species", "atoms_like_it_with_itself": 1, "bond_lengths_ang": {"O": [1.92], "F": [1.95, 1.98], "species N": [2.02]}, "height_over_the_clean_face's_outermost_heavy_atom_ang": -0.1, "binding_energy_eV": {"r²SCAN": 1028.51, "HSE06": 1028.74, "PBEsol": 1028.28}, "shifts": [{"from": "the substrate's own line", "eV": {"r²SCAN": 0.61, "HSE06": 0.61, "PBEsol": 0.59}, "initial-state_part_in_r²SCAN_eV": 0.05, "final-state_part_in_r²SCAN_eV": 0.56}], "in_r²SCAN": {"bader_charge_without_and_with_the_hole_e": [1.35, 1.93], "correction_for_the_hole's_images_already_included_eV": 2.88}}, {"line": "O 1s", "atom": "O6", "which_is": "surface O bonded to 3 Zn", "atoms_like_it_with_itself": 1, "bond_lengths_ang": {"Zn": [1.87, 1.88, 1.91]}, "height_over_the_clean_face's_outermost_heavy_atom_ang": -2.7, "binding_energy_eV": {"r²SCAN": 536.54, "HSE06": 536.57, "PBEsol": 536.58}, "shifts": [{"from": "the substrate's own line", "eV": {"r²SCAN": -0.63, "HSE06": -0.68, "PBEsol": -0.61}, "initial-state_part_in_r²SCAN_eV": -0.87, "final-state_part_in_r²SCAN_eV": 0.24}], "in_r²SCAN": {"bader_charge_without_and_with_the_hole_e": [-1.24, -0.77], "correction_for_the_hole's_images_already_included_eV": 2.57}}], "agreement_of_the_functionals": {"shifts_whose_sign_they_agree_on": 6, "shifts_whose_sign_they_disagree_on": 0, "their_mean_span": "0.19 eV, or 16% of the shifts' mean size"}, "clean_face's_top_atoms'_binding_energies_in_r²SCAN_eV": ["Zn bonded to 2 O and 2 F, 1.2 Å deep: 1028.17", "O bonded to 3 Zn, 1.8 Å deep: 536.53", "Zn bonded to 3 F and O, 1.4 Å deep: 1028.73", "Zn bonded to 3 O and F, 2.6 Å deep: 1027.94", "O bonded to 4 Zn, 2.6 Å deep: 536.99"], "structure": {"about": "In Å, with z along the outward normal. The atoms with lines are numbered, and the rest of the species and the slab's nearest atoms follow.", "cell_ang": [[12.903, 0.0, 0.0], [0.0, 10.392, 0.0], [0.0, 0.0, 28.0]], "atoms": ["Si1 0.00 0.00 0.00", "N2 1.72 0.30 -0.53", "C3 -0.27 -1.84 0.00", "C4 2.07 1.74 -0.39", "Zn5 1.98 -0.14 -2.49", "O6 4.18 -2.38 -5.10", "C -1.10 0.95 -1.16", "H -0.73 0.92 -2.18", "H -2.10 0.52 -1.16", "H -1.19 2.00 -0.87", "H -1.35 -2.04 -0.06", "H 0.10 -2.30 0.92", "H 0.19 -2.34 -0.85", "C -0.19 0.66 1.74", "H 0.50 0.21 2.45", "H -1.20 0.42 2.08", "H -0.08 1.75 1.79", "C 2.69 -0.50 0.25", "H 1.35 2.36 -0.93", "H 3.06 1.94 -0.81", "H 2.08 2.03 0.66", "H 2.49 -1.57 0.12", "H 2.63 -0.25 1.31", "H 3.70 -0.31 -0.10", "Zn 5.16 -1.62 -3.70", "Zn 3.60 -4.17 -4.97", "Zn 3.80 -1.63 -6.81", "O 2.08 1.12 -3.94", "F 3.71 -1.05 -2.51", "F 0.44 -1.30 -2.95", "F 3.86 3.35 -2.45", "F 0.47 3.30 -2.88", "F -1.10 0.38 -4.44", "F -2.67 -1.65 -2.47", "F -2.62 3.61 -2.39", "F 5.41 -4.95 -4.28", "O 3.73 -4.79 -6.91", "Zn -1.24 -1.61 -3.82", "O 5.35 -2.19 -7.94", "F 7.24 -2.32 -5.35", "Zn -1.22 3.52 -3.74", "F 5.37 0.36 -4.32", "Zn 2.32 3.41 -3.72", "Zn 0.65 0.97 -5.13", "O 3.71 0.35 -6.86", "Zn 3.65 1.08 -5.07", "O 2.18 -2.18 -7.87", "Zn 5.29 -4.14 -7.85"]}, "run_times": ["the ground state of a slab in VASP, in PBEsol and then r²SCAN and then HSE06, with its answer to a field (166 atoms): 5,133 s on 16 vCPUs (Intel Xeon).", "a core hole of a slab in VASP, in PBEsol and then r²SCAN and then HSE06, 6 runs (166 atoms): 3,288 to 5,388 s each on 16 vCPUs (AMD EPYC, Intel Xeon)."]}